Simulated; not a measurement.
{"formula": "Ta2PdSe4S2", "space_group": "C2/m", "property": "optical response and colour of a metal", "method": {"name": "r²SCAN+rVV10", "program": "dft", "known_error": "In our tests on 21 metals, its reflectance near 633 nm missed the measured one by 4 percentage points in the median, but by 19 to 28 in copper, TiN and AuAl₂, and in an earlier test by 38 in VN."}, "notes": ["The spectrum is that of independent particles, without local fields or spin–orbit coupling. The free electrons' damping isn't calculated, but taken as 0.1 eV. The transitions between bands are smeared by 0.1 eV, and their lifetimes, which would smooth peaks and dips, are left out.", "A reflectance is a flat surface's at normal incidence, and the colour is that of its mirror reflection in daylight. They and ε are means over polarisations. The film is free-standing and has that mean ε, and the sunlight is AM1.5G. The sphere is far smaller than the wavelength, and a value for a range is a mean over photon energy.", "The lowest plasmon is taken as the first energy at which ε₁ rises through zero with an ε₂ under 2, or under 5 if that zero is sharp. The strongest peak of energy loss can lie far higher. Over 8 eV ε₁ often grazes zero, so the plasmon can be many eV wide, and another zero could have counted. Its energy hasn't been tested against measurement."], "caution": "Some of these results are doubtful; see the notes after them.", "values": {"unscreened_plasma_energy_of_free_electrons_eV": 1.74, "least_unscreened_plasma_energy_over_polarisations_eV": 0.26, "polarisation_of_plasmon_and_onset": "in the direction in which the crystal conducts best", "lowest_plasmon_eV": 20.84, "interband_onset_eV": null, "reflectance_percent": {"450 nm": 37, "550 nm": 35, "633 nm": 35, "650 nm": 35}, "permittivity_at_633_nm": {"ε1": 11, "ε2": 8.0}, "interband_ε2": {"0.5 eV": 5.7, "0.75 eV": 3.8, "1 eV": 7.7, "1.25 eV": 5.4, "1.5 eV": 6.1, "2 eV": 8.0, "3 eV": 10, "5 eV": 11}, "colour_CIELAB": {"L*": 66, "a*": 1, "b*": -2, "C*": 2}, "sunlight_absorbed_by_an_opaque_piece_percent": 64, "daylight_through_a_10_nm_film_percent": 41, "width_of_hyperbolic_range_eV": 0.35, "absorption_of_a_small_sphere_in_water_um2_per_um3": {"400 to 700 nm": 9.5, "700 to 1350 nm": 4.6}, "mean_interband_ε2_from_800_to_2500_nm": 5.7}, "structure": {"cell": {"a": 12.446, "b": 3.345, "c": 10.578, "beta": 118.29}, "sites": [["Pd", "2a", 0, 0, 0], ["Ta", "4i", 0.3185, 0, 0.7104], ["Se", "4i", 0.2243, 0, 0.1302], ["Se", "4i", 0.3459, 0, 0.4678], ["S", "4i", 0.0167, 0, 0.2303]], "relaxed_in": "r²SCAN+rVV10", "starting_structure": "a calculated one from the Open Quantum Materials Database"}, "ground_state": {"method": "r²SCAN+rVV10", "program": "dft", "energy_above_hull_meV_per_atom": 19, "magnetic_order": "none"}, "notes_on_the_results": {"notes": ["The free electrons' plasma energy is 1.74 eV (2.9 along b, 0.8 nearly perpendicular to the ab plane and 0.3 at 4° from a). The plasmon is given for light polarised in the direction in which the crystal conducts best. That polarisation's ε₁ first rises through zero at 0.73 eV, but with an ε₂ of 8.1 that is too damped to count as a plasmon. The lowest zero that is sharp, or has little loss, is the plasmon at 20.84 eV.", "Up to 8 eV, the mean ε₂ of the transitions between bands has local peaks of 8.5 at 1.0 eV, 12 at 2.8 eV and 11 at 5.0 eV. For light polarised in the direction in which the crystal conducts best, the ε₂ of the transitions between bands is already over 1 at 0.3 eV, the lowest energy that is looked at, so no onset is given. A clear window, in which it stays under 1 just above the plasmon, is looked for only where the plasmon lies under 5 eV.", "At 633 nm, by axis, ε is 5.8 + 8.2i along b, 11 + 3.9i at 15° from a and 17 + 12i at 43° from c. Depending on the polarisation, the reflectance runs from 31 to 43%, a contrast of 12 points.", "The absorption of a small sphere of it in water has no strong, clear peak between 0.5 and 5 eV, but rises to 35 μm² per μm³ by 5 eV. The sphere's plasmon needs ε₁ near −3.5 and a small ε₂.", "From 0.3 eV, the lowest energy that is looked at, to 0.65 eV the crystal is hyperbolic: ε₁ is negative for one polarisation and positive for another, and in both larger in size than ε₂. The loss matters least at 0.48 eV, where ε is −34 + 19i along b and 10 + 0.70i at 10° from a. Its upper end is set by the negative ε₁, and just beyond it ε is −8.0 + 8.5i along b.", "Local fields would change ε most for light polarised perpendicular to its layers. Its free electrons move almost only along one direction. Such a metal often opens a gap by a Peierls distortion, which needs a larger cell or less symmetry than the relaxation allows.", "The remaining notes are on the crystal's structure and ground state.", "The crystal lies 19 meV per atom above another structure of this formula, one from OQMD in space group C2/m too but with its atoms arranged differently."]}, "run_times": {"this_property": ["r²SCAN+rVV10 single point with independent-particle optics (9 atoms, 400 k-points, 132 bands, k·p interpolation between the k-points): 55 s on 16 vCPUs (Intel Xeon)."]}}